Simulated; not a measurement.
{"formula": "CoMn2O6", "space_group": "Cmce", "property": "a calculation that gave no result", "of": {"calculation": "magnetocrystalline anisotropy", "settings": {"functional": "r2SCAN", "self-consistent": false}}, "method": {"name": "magnetocrystalline anisotropy, for the crystal as relaxed in r²SCAN+U+rVV10 (U = 2.3 eV on Co and 1.7 eV on Mn)", "program": "dft"}, "notes": ["The remaining notes are on the crystal's structure and ground state.", "In our tests on oxides, the gap in r²SCAN with a U missed measured ones by 0.5 eV on average, and was about as often too wide as too narrow.", "r²SCAN+U+rVV10 can choose the wrong magnetic order, or give one to a crystal that really has none."], "caution": "The crystal's structure or ground state is in some doubt; see the notes after the results.", "structure": {"cell": {"a": 8.548, "b": 4.914, "c": 8.943}, "sites": [["Co", "4a", 0, 0, 0], ["Mn", "8d", 0.3334, 0, 0], ["O", "8f", 0, 0.1693, 0.3946], ["O", "16g", 0.1655, 0.1649, 0.1057]], "relaxed_in": "r²SCAN+U+rVV10 (U = 2.3 eV on Co and 1.7 eV on Mn)", "starting_structure": "a calculated one from the Alexandria database"}, "ground_state": {"method": "r²SCAN+U+rVV10", "program": "dft", "energy_above_hull_meV_per_atom": 126, "magnetic_order": "ferromagnetic"}, "notes_on_the_results": {"notes": ["The anisotropy is not settled, since the spins' response to spin–orbit coupling comes out unstable. An unstable response may be the method's fault, or the calculated collinear order may be no minimum.", "The remaining notes are on the crystal's structure and ground state.", "Another structure of this formula, one from the Materials Project in space group C2/m, lies 5 meV per atom below the crystal."]}, "run_times": {"this_calculation": ["r²SCAN single point with force-theorem magnetic anisotropy, stopped by an error, 3 runs (18 atoms, 75 k-points, spin-polarised): 35 to 55 s each on 16 vCPUs (Intel Xeon), summing to 2.4 min."]}}